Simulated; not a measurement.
{"fragment": "SiH2CH3", "formula": "SiCH5", "covered_by": "Cl*, 14 in the cell, or 8.8 a nm²", "face": "MnP-type RhSi(011)", "about": "Part of a network of reactions for the thermal atomic layer deposition of RhSi on itself. The slab was cut from the crystal at rev-vdW-DF2's lattice (a = 5.570, b = 3.107, c = 6.393 Å), and is 7.0 Å thick, with its lowest 50% of atoms held and Si outermost. In rev-vdW-DF2 it had the lowest surface energy of 38 endings of 9 low-index faces that aren't polar, each in its smallest cell, at chemical potentials midway between those of the film's equilibria with its two neighbouring solids. In rev-vdW-DF2's tests of this slab with Cl, CO and an adatom, a finer k-mesh than the energies' moved an energy of adsorption by up to 0.02 eV (1.2%), and more held layers by 0.05 eV (3.8%), where the percentages are of those energies' mean size. The film is taken to be this form of the crystal, though it may grow in another, or be amorphous.", "method": "Plane-wave PAW DFT in our DFT code. rev-vdW-DF2 made the structures and vibrations, from starts that learned potentials proposed, and r²SCAN+rVV10, optB88-vdW and RPBE are single points on those structures. optB88-vdW is close kin to rev-vdW-DF2, so their agreement shows little. RPBE has no dispersion, so it binds large fragments too weakly, to the slab and to each other. A star marks what is adsorbed. Energies are electronic, with no zero-point energy unless they say so. PET-MAD ran with D3 dispersion. The slab is Rh48Si48, with its lowest 48 atoms held, in a cell of 1.58 nm² by 25 Å, with a dipole correction. Its k-mesh is 2×2 shifted for structures and 2×2 shifted for energies, which are extrapolated from a Gaussian smearing of 0.2 eV. Each energy had a search for lower electronic states. rev-vdW-DF2's also tested for a magnet, and the other methods have spin only where it found one. In a bond or a structure the slab's atoms are marked (s) and the layer's (l), and z is from the slab's highest atom under the layer alone. Atoms count as bonded within 1.22 times the sum of their covalent radii plus 0.1 Å, and hollows of different stacking aren't told apart. Wavenumbers are with the slab held still, so by the reduced mass the stretch of a bond to one of its atoms is too low, by up to about half where that atom is much the lighter. The layer is held still too, so the stretch of a heavy atom's bond to one of its light atoms can be several times too low. The layer's copies are spectators, and whatever the equation names is added to them. Every structure has that same count, which stay whole on the slab but are arranged anew, and its energy is taken against the layer alone, as its own search arranged it, which needn't be the lowest way. What is added can squeeze the spectators into the rest of a small cell, which can cost more than on a wide face at this coverage. Only a metal atom that is added, bare or in a complex, may bond to spectators, and not if one of its ligands is their like. Any other bond to one counts as another species, and so as another step. Whether such a layer would form, or last at a process's temperature, isn't tested here.", "the_layer_alone_in_rev-vdW-DF2": {"copies_by_their_bonds": {"Cl to 1 Si": 8, "Cl to 2 Rh": 6}}, "known_errors": ["Against 9 binding energies of H, O and small molecules on Ru, Rh and Ir, derived from measurements, the mean absolute error was 0.33 eV (29% of the mean size) in rev-vdW-DF2, 0.49 (43%) in r²SCAN+rVV10, 0.33 (29%) in optB88-vdW and 0.29 (25%) in RPBE. In rev-vdW-DF2, all of them were too strong. RPBE's error is mostly that of NH₃ and two alkanes, which it binds too weakly or not at all. In rev-vdW-DF2, 7 differences between them of over 0.2 eV (0.61 on average) were 25% off, and 100% had the right sign. So rev-vdW-DF2 missed our pass mark (0.2 eV and 25%, with differences under 50% off and 85% right in sign). Trends between faces are barely tested. No measured case had a halogen, a precursor or a large ligand, or was on Mo or a compound.", "That check is of clean faces. Among spectators only two values were checked, water's binding among O on Ru and CO's barrier to burning among O on Rh (with 0.44 of a layer, against the measured 0.5), and the mean absolute error was 0.18 eV (20% of the mean size) in rev-vdW-DF2, 0.33 (37%) in r²SCAN+rVV10, 0.18 (21%) in optB88-vdW and 0.27 (30%) in RPBE. These are too few for a pass.", "A lower arrangement may exist. A fragment that is no step's reactant has seldom had such a start.", "Of 161 random states and tops on covered faces, a search twice as long from another seed found one lower by over 0.1 eV for 29 (18%), by 1.12 eV at most, and only a higher one for 25. It found one for 1 of the 2 that had none.", "In 14 random cases with no spin in the narrower cells, VASP's r²SCAN+rVV10 gave the saddles' heights over their two ends within 0.008 eV of this program's on average (1.0% of their mean size), and 0.04 eV at worst."], "search": "The learned potential PET-MAD relaxed 64 starts, and then 32 changes to the lowest. Some were set aside, as it bonded to a spectator (22 starts); it broke up (2 starts). Another learned potential relaxed the lowest again. DFT relaxed 4 of the proposed structures.", "reaction": "CH4(g) + SiH4(g) → SiH2CH3* + 1.5 H2(g)", "its_energy_eV": {"covered": {"rev-vdW-DF2": -0.58, "r²SCAN+rVV10": -0.67, "optB88-vdW": -0.44, "RPBE": 0.76, "range": "1.43 eV, 233% of their mean size (0.23 eV without RPBE)", "signs": "differ, but only by RPBE's"}, "clean": {"rev-vdW-DF2": -1.03, "r²SCAN+rVV10": -1.14, "optB88-vdW": -0.93, "RPBE": -0.24}}, "rise_from_the_clean_face_eV": {"rev-vdW-DF2": 0.45, "r²SCAN+rVV10": 0.47, "optB88-vdW": 0.49, "RPBE": 1.0, "range": "0.55 eV, 91% of their mean size (0.04 eV without RPBE)", "signs": "agree"}, "in_rev-vdW-DF2": {"bonded": "Si to 2 Rh and 1 Si; H to 1 Rh", "bonded_on_the_clean_face": "Si to 2 Rh; H to 1 Rh", "bonds_to_the_slab_Å": {"Si5–Rh(s)": [2.46, 2.51], "Si5–Si(s)": [2.84], "H7–Rh(s)": [1.67]}, "own_bonds_Å": {"C1–H2": 1.1, "C1–H3": 1.09, "C1–H4": 1.1, "C1–Si5": 1.87, "Si5–H6": 1.5, "Si5–H7": 1.7}, "bader_charge_e": 0.4, "bader_charges_e": {"C1": -0.72, "H2": 0.04, "H3": 0.05, "H4": 0.05, "Si5": 1.99, "H6": -0.64, "H7": -0.37}, "work_function_eV": {"the_layer_alone": 6.07, "with_it": 5.83}, "wavenumbers_cm-1": "128 181 195 224 238 258 440 656 693 757 801 883 1162 1215 1385 1392 1718 2088 2951 3041 3083", "to_the_nearest_spectators_Å": ["H7–Cl(l) 2.56", "H3–Cl(l) 2.69", "H7–Cl(l) 2.81"], "structure_Å": "C1 0.00 0.00 2.81; H2 -0.97 0.14 3.32; H3 0.52 0.96 2.76; H4 0.60 -0.73 3.37; Si5 -0.42 -0.70 1.12; H6 -1.23 -1.95 1.33; H7 -1.78 0.29 0.93; Rh(s) 0.90 -0.70 -0.95; Rh(s) -1.69 0.42 -0.73; Si(s) 0.78 -3.01 0.00; Cl(l) -4.02 -0.11 2.11; Cl(l) 1.36 2.85 1.03; Cl(l) -1.71 2.86 2.07"}, "run_times": ["a search for a fragment's layers with the learned potential PET-MAD (116 atoms): 2,883 s on 16 vCPUs (AMD EPYC).", "anneals by molecular dynamics, and relaxations with a learned potential, and not DFT (110 atoms): 41 s on one shared H100.", "relaxations with a learned potential, and not DFT, 2 runs (110 to 117 atoms): 1 s each on one shared H100.", "rev-vdW-DF2 relaxation of a slab in our DFT code, 8 runs (110 to 117 atoms): 100 to 457 s each on 16 vCPUs (AMD EPYC, Intel Xeon).", "rev-vdW-DF2 single point on a slab in our DFT code, with a search for lower electronic states, 4 runs (110 to 117 atoms): 44 to 362 s each on 16 vCPUs (AMD EPYC, Intel Xeon).", "a search for a fragment's poses with the learned potential PET-MAD (103 atoms): 192 s on 16 vCPUs (AMD EPYC).", "a search for a fragment's poses among spectators with the learned potential PET-MAD (117 atoms): 401 s on 16 vCPUs (AMD EPYC).", "r²SCAN+rVV10 single point on a slab in our DFT code, with a search for lower electronic states, 2 runs (110 to 117 atoms): 174 to 350 s each on 16 vCPUs (AMD EPYC, Intel Xeon).", "optB88-vdW single point on a slab in our DFT code, with a search for lower electronic states, 2 runs (110 to 117 atoms): 97 to 144 s each on 16 vCPUs (Intel Xeon).", "RPBE single point on a slab in our DFT code, with a search for lower electronic states, 2 runs (110 to 117 atoms): 35 to 61 s each on 16 vCPUs (AMD EPYC, Intel Xeon).", "rev-vdW-DF2 force constants of an adsorbate by finite differences in our DFT code, 2 runs (117 atoms): 415 to 587 s each on 16 vCPUs (AMD EPYC)."]}